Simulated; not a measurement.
{"formula": "RaZn2As2", "space_group": "I4/mmm", "property": "refractive index and optical absorption", "method": {"name": "r²SCAN by independent particles, moved to HSE06's gap, without excitons, local fields, phonons or spin–orbit coupling", "program": "dft", "known_error": "In our tests on 54 crystals with direct gaps over 1.2 eV, it missed the refractive index measured below the gap by 3% on average, while Abbe numbers were about a quarter too high, and absorption near the edge was often only half the measured."}, "notes": ["Coordinates of k are in the reciprocal axes of the conventional cell.", "The remaining notes are on the crystal's structure and ground state.", "Nearly all the compounds of Ra from which the hull is built are copies of like elements' compounds, so a missing competing phase is likelier than usual."], "caution": "Some of these results are doubtful; see the notes after them.", "structure": {"cell": {"a": 4.159, "c": 13.859}, "sites": [["Ra", "2a", 0, 0, 0], ["Zn", "4d", 0, 0.5, 0.25], ["As", "4e", 0, 0, 0.3583]], "relaxed_in": "r²SCAN", "starting_structure": "a guess, made by putting other elements into another crystal's structure, with its cell estimated from like compounds, by learned potentials and a fit to DFT's volumes"}, "values": {"refractive_index_at_long_wavelengths": 3.31, "electronic_permittivity": 11.0, "refractive_index_at_589_nm": 3.8, "refractive_index_at_589_nm_by_polarisation": {"across c": 3.76, "along c": 3.9}, "birefringence_at_long_wavelengths": 0.093, "birefringence_at_589_nm": 0.14, "abbe_number": null, "onset_of_direct_absorption_at_1_per_μm_eV": 1.02, "onset_above_band_gap_eV": 0.56, "onset_of_direct_absorption_at_10_per_μm_eV": 2.47, "direct_absorption_at_589_nm_per_μm": 5.0, "efficiency_of_an_ideal_solar_cell_0.5_μm_thick_by_direct_absorption_percent": 8.2}, "ground_state": {"method": "r²SCAN", "program": "dft", "energy_above_hull_meV_per_atom": 7, "magnetic_order": "none"}, "notes_on_the_results": {"notes": ["Every transition is moved up by 0.34 eV, which makes the least direct gap 0.95 eV, as in HSE06. The band gap in HSE06 is 0.46 eV, and without phonons nothing is absorbed between the two.", "The transition across r²SCAN's least direct gap, at a point near k = (0, 0, 0.78), is weak: its Kane energy 2|p|²/m is 0.15 eV, as a mean over polarisations (0.23 across c and 0.00 along c). That is summed over the 2 transitions within about 0.03 eV of the lowest. The first transition at that point whose mean Kane energy is 1 eV or more lies 1.97 eV higher.", "Some polarisation reaches 1 per μm at 0.98 eV, and at 1.82 eV all of them do, a spread of 0.84 eV. By axis, it is first reached at 0.98 eV across c and 1.82 eV along c.", "Up to 8 eV, the mean ε₂, smoothed by 0.1 eV, has a peak of 21 at 4.3 eV.", "Light of 589 nm lies above the direct gap, so the index there is the real part of a complex one, which we haven't tested and which can change fast with the wavelength. The mean index rises by 0.5061 from 656 to 486 nm, for an Abbe number of 5.5, which doesn't count, since the crystal absorbs at or near those wavelengths.", "Sunlight (AM1.5G) offers 66.8 mA/cm² above the band gap of 0.46 eV, of which a film 500 nm thick on a mirror, with no reflection at its front, absorbs 44.5 by direct transitions. With only the radiative loss of a perfect absorber with that gap, a film's efficiency would be 8.2%. With so indirect a gap a real film also absorbs with a phonon's help, as silicon does, and could be far more efficient.", "Spin–orbit coupling, which is left out, narrows the least direct gap by 0.11 eV, and may move the onsets by as much.", "The onsets share the error of HSE06's gap. In our tests on 27 semiconductors to which it gave under 1 eV, HSE06 missed the measured gap by 0.2 eV on average.", "The remaining notes are on the crystal's structure and ground state.", "The crystal lies 7 meV per atom above another structure of this formula, one built by analogy with a form of BaZn₂As₂, in space group Pnma.", "In r²SCAN, a gap as narrow as this crystal's is often half the real one, or less."]}, "run_times": {"this_property": ["HSE06 single point with band energies, 3 runs (5 atoms, 147 k-points): from 14 s (bands at 3 k-points) to 39 s (bands at 6 k-points) on 16 vCPUs (Intel Xeon), summing to 72 s.", "r²SCAN single point with independent-particle optics, 2 runs (5 atoms, 288 k-points): 29 s (1 k-point for the optics, 14 empty bands) and 2.0 min (28 empty bands, k·p interpolation between the k-points) on 4 vCPUs.", "Together these used 29 vCPU-minutes."]}}